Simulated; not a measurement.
{"formula": "Sr2Ir4InGa3", "space_group": "P-4m2", "property": "relaxed structure and formation energy", "method": {"name": "r²SCAN", "program": "our DFT code", "known_error": "On alloys and other crystals with few anions or none in our tests, it missed measured formation enthalpies by 0.05 eV per atom and volumes by 1.5% on average. Its competing phases and elements may have used any of our builds. Put on one zero, their energies agreed within 0.13 meV per atom in nine of ten, but about one magnetic run in fifty ended in another state."}, "notes": ["A learned potential took the relaxation's first steps, and DFT finished it. No distortion of lower symmetry was looked for, except any that an order of spins or orbitals brings, so the crystal may be unstable against one.", "The values with spin–orbit coupling rest on a further run, with no atom moved. All the others leave it out. In our tests on six compounds, our DFT code and VASP differed by 0.01 eV per atom on average in the coupling's effect on the formation energy.", "The hull is built from a list of measured and predicted phases of these elements, in the same method. Most of those were relaxed by a learned potential and then loosely by DFT, which in a few left the potential's cell as it was.", "In our tests the cohesive energies of 22 transition metals missed by 0.4 eV per atom on average, and a compound carries its elements' errors in proportion.", "The states at the Fermi level are averaged over about 0.1 eV.", "A label such as Ir1 counts that element's sites, in the structure's order.", "The formation energy is relative to fcc Sr (ferromagnetic in r²SCAN, unlike the real metal; the moments lower that metal by about 8 meV per Sr atom), fcc Ir, tetragonal In and α-Ga.", "Our list of phases has no other structure of this formula, so none was compared."], "structure": {"cell": {"a": 4.345, "c": 10.475}, "sites": [["Sr", "2g", 0, 0.5, 0.2356], ["Ir", "1a", 0, 0, 0], ["Ir", "1b", 0.5, 0.5, 0], ["Ir", "2g", 0, 0.5, 0.6396], ["In", "1c", 0.5, 0.5, 0.5], ["Ga", "1d", 0, 0, 0.5], ["Ga", "2g", 0, 0.5, 0.881]], "relaxed_in": "r²SCAN", "before_relaxation": {"source": "a calculated one from the Alexandria database", "space_group": "P-4m2", "cell": {"a": 4.383, "c": 10.583}, "sites": [["Sr", "2g", 0, 0.5, 0.2345], ["Ir", "1a", 0, 0, 0], ["Ir", "1b", 0.5, 0.5, 0], ["Ir", "2g", 0, 0.5, 0.6401], ["In", "1c", 0.5, 0.5, 0.5], ["Ga", "1d", 0, 0, 0.5], ["Ga", "2g", 0, 0.5, 0.8812]]}}, "values": {"formation_energy_eV_per_atom": -0.555, "energy_above_hull_meV_per_atom": 57, "cohesive_energy_eV_per_atom": 4.85, "band_gap_eV": 0.0, "states_at_fermi_level_per_eV_per_atom": 0.38, "unenhanced_sommerfeld_coefficient_mJ_per_K2_per_mol_of_atoms": 0.89, "density_g_per_cm3": 10.65, "volume_Å3_per_atom": 19.78, "magnetic_order": "none", "formation_energy_with_spin_orbit_eV_per_atom": -0.532, "band_gap_with_spin_orbit_eV": 0.0, "states_at_fermi_level_with_spin_orbit_per_eV_per_atom": 0.4, "dimensions_of_bonding": 3, "is_polar": false, "nearest_neighbours_Å": {"Ir–Ga": 2.5, "Ir–In": 2.62, "Sr–Ir": 3.29}, "neighbours": {"Sr": "8 Ir (4 at 3.29 and 4 at 3.34 Å), 6 Ga (4 at 3.31 and 2 at 3.52 Å) and 2 In at 3.52 Å", "Ir1 and Ir2": "4 Ga at 2.50 Å, 4 Ir at 3.07 Å and 4 Sr at 3.29 Å [distorted cuboctahedron]", "Ir3": "3 Ga (1 at 2.53 and 2 at 2.62 Å), 2 In at 2.62 Å and 4 Sr at 3.34 Å", "In": "4 Ir at 2.62 Å, 4 Ga at 3.07 Å and 4 Sr at 3.52 Å [distorted cuboctahedron]", "Ga1": "4 Ir at 2.62 Å, 4 In at 3.07 Å and 4 Sr at 3.52 Å [distorted cuboctahedron]", "Ga2": "5 Ir (4 at 2.50 and 1 at 2.53 Å) and 4 Sr at 3.31 Å"}, "shortest_distances_of_other_pairs_Å": {"Ga–Ga": 3.96}, "lowest_mixture_of_other_formulas": [{"formula": "SrIr2Ga2", "space_group": "Fddd", "share_of_atoms": 0.75, "formation_energy_eV_per_atom": -0.674, "structure_is_by_analogy": true}, {"formula": "SrIr2In2", "space_group": "I4/mmm", "share_of_atoms": 0.25, "formation_energy_eV_per_atom": -0.427, "structure_is_from": "OQMD"}], "energy_above_that_mixture_meV_per_atom": 57}, "notes_on_the_results": {"notes": ["No lower state came from starting with parallel spins."]}, "run_times": {"relaxation_and_ground_state": ["The learned potential PET-MAD, first guess at the structure, which DFT may not use (10 atoms): 10 s on 4 vCPUs (Intel Xeon).", "Our DFT code, r²SCAN single point, 5 runs (10 atoms): from 10 s (192 k-points, light settings) to 21 s (192 k-points, spin-polarised, light settings) on 4 vCPUs (AMD EPYC), summing to 82 s.", "Our DFT code, r²SCAN relaxation, 2 runs (10 atoms): 14 s (196 k-points, 5 steps) and 15 s (432 k-points, 4 steps) on 16 vCPUs (AMD EPYC).", "Our DFT code, r²SCAN single point with band energies (10 atoms, 256 k-points, bands at 115 k-points): 15 s on 16 vCPUs (AMD EPYC).", "Our DFT code, r²SCAN single point with density of states (10 atoms, 147 k-points, 1,176-point k-mesh for the density of states): 14 s on 16 vCPUs (AMD EPYC).", "Our DFT code, r²SCAN+SOC single point with density of states (10 atoms, 147 k-points, 1,176-point k-mesh for the density of states): 47 s on 16 vCPUs (AMD EPYC).", "Together these used 34 vCPU-minutes."]}}